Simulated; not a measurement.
{"formula": "LaRh2SnGe", "space_group": "P4/nmm", "property": "relaxed structure and formation energy", "method": {"name": "r²SCAN", "program": "dft", "known_error": "On alloys and other crystals with few anions or none in our tests, it missed measured formation enthalpies by 0.05 eV per atom and volumes by 1.5% on average. Its competing phases and elements may have used any of our builds. Put on one zero, their energies agreed within 0.13 meV per atom in nine of ten, but about one magnetic run in fifty ended in another state."}, "notes": ["A learned potential took the relaxation's first steps, and DFT finished it. No distortion of lower symmetry was looked for, except any that an order of spins or orbitals brings, so the crystal may be unstable against one.", "The values with spin–orbit coupling rest on a further run, with no atom moved. All the others leave it out.", "The hull is built from a list of measured and predicted phases of these elements, in the same method. Most of those were relaxed by a learned potential and then loosely by DFT, which in a few left the potential's cell as it was.", "In our tests the cohesive energies of 22 transition metals missed by 0.4 eV per atom on average, and a compound carries its elements' errors in proportion.", "The states at the Fermi level are averaged over about 0.1 eV.", "A label such as Rh1 counts that element's sites, in the structure's order.", "The formation energy is relative to double hcp La, fcc Rh, grey Sn and diamond Ge.", "Our list of phases has no other structure of this formula, so none was compared.", "r²SCAN puts grey tin, the reference for Sn, about 0.1 eV per atom too far below white tin, the metal (against the real difference in Mehl et al., arXiv:2010.07168). So a metal's formation energy can be about 0.1 eV too high for each Sn atom, as our fit to measured intermetallics also finds, with a wide scatter. That changes its energy above the hull only where elemental Sn is a competing phase."], "values": {"formation_energy_eV_per_atom": -0.895, "energy_above_hull_meV_per_atom": 0, "cohesive_energy_eV_per_atom": 5.29, "band_gap_eV": 0.0, "states_at_fermi_level_per_eV_per_atom": 0.58, "unenhanced_sommerfeld_coefficient_mJ_per_K2_per_mol_of_atoms": 1.37, "density_g_per_cm3": 8.9, "volume_Å3_per_atom": 20.0, "magnetic_order": "none", "formation_energy_with_spin_orbit_eV_per_atom": -0.894, "band_gap_with_spin_orbit_eV": 0.0, "states_at_fermi_level_with_spin_orbit_per_eV_per_atom": 0.58, "dimensions_of_bonding": 3, "is_polar": false, "nearest_neighbours_Å": {"Rh–Ge": 2.44, "Rh–Sn": 2.69, "La–Rh": 3.29}, "neighbours": {"La": "8 Rh (4 at 3.29 and 4 at 3.34 Å), 4 Ge at 3.32 Å and 4 Sn at 3.51 Å [1 more Ge at 3.80 Å]", "Rh1": "4 Ge at 2.51 Å, 4 Rh at 3.07 Å and 4 La at 3.34 Å", "Rh2": "1 Ge at 2.44 Å, 4 Sn at 2.69 Å and 4 La at 3.29 Å", "Sn": "4 Rh at 2.69 Å, 4 Sn at 3.07 Å and 4 La at 3.51 Å [distorted cuboctahedron]", "Ge": "5 Rh (1 at 2.44 and 4 at 2.51 Å) and 4 La at 3.32 Å [1 more La at 3.80 Å]"}, "shortest_distances_of_other_pairs_Å": {"Ge–Ge": 3.98}, "lowest_mixture_of_other_formulas": [{"formula": "LaRh2Ge2", "space_group": "I4/mmm", "share_of_atoms": 0.5, "formation_energy_eV_per_atom": -0.967, "structure_is_from": "the Materials Project"}, {"formula": "LaRh2Sn2", "space_group": "P4/nmm", "share_of_atoms": 0.5, "formation_energy_eV_per_atom": -0.813, "structure_is_from": "OQMD"}], "energy_above_that_mixture_meV_per_atom": -5}, "structure": {"origin_choice": 2, "cell": {"a": 4.346, "c": 10.586}, "sites": [["La", "2c", 0.25, 0.25, 0.2391], ["Rh", "2a", 0.75, 0.25, 0], ["Rh", "2c", 0.25, 0.25, 0.6502], ["Sn", "2b", 0.75, 0.25, 0.5], ["Ge", "2c", 0.25, 0.25, 0.8804]], "relaxed_in": "r²SCAN", "before_relaxation": {"source": "a guess, made by putting other elements into another crystal's structure, and relaxing or resizing it with learned potentials", "space_group": "P4/nmm", "origin_choice": 2, "cell": {"a": 4.312, "c": 10.66}, "sites": [["La", "2c", 0.25, 0.25, 0.2391], ["Rh", "2a", 0.75, 0.25, 0], ["Rh", "2c", 0.25, 0.25, 0.6505], ["Sn", "2b", 0.75, 0.25, 0.5], ["Ge", "2c", 0.25, 0.25, 0.8799]]}}, "notes_on_the_results": {"notes": ["The relaxed crystal is itself among the listed phases, one built by analogy with a form of LaRh₂SnSb.", "No lower state came from starting with parallel or opposed spins."]}, "run_times": {"relaxation_and_ground_state": ["The learned potential PET-MAD, first guess at the structure, which DFT may not use (10 atoms): 15 s on 4 vCPUs (Intel Xeon).", "r²SCAN single point, 9 runs (10 atoms): from 8 s (192 k-points, light settings) to 31 s (192 k-points, spin-polarised, light settings) on 4 vCPUs (AMD EPYC), summing to 2.3 min.", "r²SCAN single point, 3 runs (20 atoms, spin-polarised, light settings): from 10 s (98 k-points) to 20 s (96 k-points) on 16 vCPUs (AMD EPYC), summing to 48 s.", "r²SCAN relaxation, 2 runs (10 atoms, 5 steps): 10 s (196 k-points) and 12 s (432 k-points) on 16 vCPUs (AMD EPYC).", "r²SCAN single point with band energies (10 atoms, 256 k-points, bands at 115 k-points): 13 s on 16 vCPUs (AMD EPYC).", "r²SCAN single point with density of states (10 atoms, 147 k-points, 1,176-point k-mesh for the density of states): 9 s on 16 vCPUs (AMD EPYC).", "r²SCAN+SOC single point with density of states (10 atoms, 147 k-points, 1,176-point k-mesh for the density of states): 27 s on 16 vCPUs (AMD EPYC).", "Together these used 42 vCPU-minutes."]}}